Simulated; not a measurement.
{"material": "Ta(110) on ZrO₂(101) (tetragonal zirconia structure)", "family": "metal films on oxides and halides", "design": {"metal": "Ta(110)", "substrate": "t-ZrO2(101)"}, "interface": "Ta(110) on ZrO₂(101) (tetragonal zirconia structure)", "metal_structure": "bcc", "model": "A clean film on a clean face, at 0 K. It is strained to a common cell with at least six of its atoms to a layer, and never to a smaller one or a multiple of that, even where the two lattices match, so it usually meets the face at many different sites. The work of adhesion is the work to part them, or twice the metal's surface energy if that is less. The contact angle follows from it by the Young–Dupré equation.", "method": "r²SCAN+rVV10 with PAW at 450 eV, in the DFT code. The learned potential PET-MAD searched for the face's reconstruction and the film's placing, and DFT relaxed the lowest that it found, with the ceramic's lower half held and the film's outer layers rigid. There is no dipole correction. Each material's crystal and surface energy, and an insulator's band edges, were calculated once beforehand, and aren't among this design's timed runs.", "check_against_measurements": {"summary": "The work of adhesion was compared with published wetting, mostly read at second hand (Harding 1970, Ogino 1973, Li 1992, Gladkikh 2015, and others). Nearly all is of liquid drops, whose works were divided by 0.78, the median ratio of the liquids' measured tensions to the calculated surface energies. On 46 pairs, changes were 0.73 J/m² off, against 0.84 for predicting none, but changes of substrate alone were no better than predicting none, and Fe, Co and Ni on silica came out about 1 J/m² too low. So the least change is supported only for a change of metal. A single contact angle, fitted to all pairs, does better, at 0.60. Pairs that reacted in the laboratory were left out, though some are allowed here, such as Ti on MgO. The angle was not scored, and the height and the barrier are unchecked. Three pairs that were found later, on Y₂O₃ and BaTiO₃, were missed by 0.4 to 0.6 J/m², and leave those figures nearly as they are. Only 16 of the listed crystals were compared, so the rest are unchecked, as are films of Sb, Bi and compounds.", "properties": {"work of adhesion": {"bar": "missed, with an error in a change of 0.73 J/m² where at most 0.45 was allowed, and 73% of signs right where 80% were needed", "least_change_taken_as_resolved": "0.8 J/m²"}}, "failed": {"a work of adhesion's change between two substrates": "an error in a change of 0.68 J/m², against a bar of 0.45 and 0.60 for predicting no change"}}, "work_of_adhesion_J_per_m2": 2.4, "work_to_part_J_per_m2": 2.4, "work_to_part_before_sides_relax_J_per_m2": 3.81, "work_to_part_by_PET_MAD_J_per_m2": 1.94, "contact_angle_degrees": 99, "metal_surface_energy_J_per_m2": 2.86, "ceramic_surface_energy_mean_of_both_faces_J_per_m2": 1.48, "first_layer_above_highest_ceramic_atom_angstrom": 1.3, "first_layer_to_nearest_ceramic_atom": {"Ta–O": {"least_angstrom": 2.07, "mean_angstrom": 2.2}, "Ta–Zr": {"least_angstrom": 2.96, "mean_angstrom": 3.08}}, "area_angstrom2": 68.1, "film_principal_strains": [0.0199, -0.0332], "angle_as_laid_between_film_shortest_in_plane_bond_and_face_shortest_repeat_degrees": 14.1, "k_mesh": [4, 3, 1], "electron_barrier_with_HSE06_edges_eV": 1.43, "ceramic_HSE06_gap_on_its_mesh_eV": 5.71, "barrier_range_over_the_middle_atoms_eV": 0.48, "barrier_definition": "The bulk's HSE06 conduction edge, lined up on the electrostatic potential at the slab's middle atoms, less the slab's r²SCAN+rVV10 Fermi level. The range is the span of those atoms' line-ups. That span is between single sites of a thin, relaxed slab, and isn't the mean's error. In 101 test designs the innermost atoms alone moved the mean by at most about 0.25 eV.", "bulk_HSE06_and_r2SCAN_edges_seconds_on_16_CPUs": 43, "structure_relaxed_by_PET_MAD": {"cell_angstrom": [[-6.321, 3.593, 0.0], [-6.321, -7.187, 0.0], [0.0, 0.0, 27.681]], "elements": ["O", "O", "O", "O", "O", "O", "Zr", "Zr", "Zr", "Zr", "Zr", "Zr", "O", "O", "O", "O", "O", "O", "O", "O", "O", "O", "O", "O", "Zr", "Zr", "Zr", "Zr", "Zr", "Zr", "O", "O", "O", "O", "O", "O", "O", "O", "O", "O", "O", "O", "Zr", "Zr", "Zr", "Zr", "Zr", "Zr", "O", "O", "O", "O", "O", "O", "Ta", "Ta", "Ta", "Ta", "Ta", "Ta", "Ta", "Ta", "Ta", "Ta", "Ta", "Ta", "Ta", "Ta", "Ta", "Ta", "Ta", "Ta", "Ta", "Ta", "Ta", "Ta", "Ta", "Ta", "Ta", "Ta", "Ta", "Ta", "Ta", "Ta", "Ta", "Ta", "Ta", "Ta", "Ta", "Ta"], "positions_angstrom": [[-7.342, -1.609, 5.5], [-7.342, -5.202, 5.5], [-7.342, 1.985, 5.5], [-10.836, -3.549, 5.751], [-4.515, 0.044, 5.751], [-4.515, -3.549, 5.751], [-5.489, -5.314, 6.36], [-5.489, 1.873, 6.36], [-5.489, -1.721, 6.36], [-8.568, -3.668, 6.455], [-2.247, -0.074, 6.455], [-8.568, -0.074, 6.455], [-9.403, -1.803, 7.049], [-9.403, -5.397, 7.049], [-3.082, -1.803, 7.049], [-6.687, -3.484, 7.276], [-0.366, 0.109, 7.276], [-6.687, 0.109, 7.276], [-5.256, -5.293, 8.438], [-5.256, 1.894, 8.438], [-5.256, -1.7, 8.438], [-8.82, -3.594, 8.737], [-2.499, 0.0, 8.737], [-8.82, -0.0, 8.737], [-9.674, -1.797, 9.327], [-3.353, 1.797, 9.327], [-3.353, -1.797, 9.327], [-6.514, -3.594, 9.327], [-0.192, 0.0, 9.327], [-6.514, -0.0, 9.327], [-7.384, -1.864, 10.005], [-7.435, -5.369, 9.956], [-7.375, 1.882, 9.95], [-10.897, -3.617, 10.178], [-4.679, 0.092, 10.277], [-4.599, -3.471, 10.159], [-9.679, -1.762, 11.506], [-9.509, -5.331, 11.534], [-3.189, -1.786, 11.486], [-6.512, -3.717, 11.823], [-0.2, 0.204, 11.756], [-7.339, 0.025, 11.585], [-7.585, -1.843, 12.3], [-7.635, -5.328, 12.331], [-7.481, 1.936, 12.211], [-10.733, -3.646, 12.278], [-4.194, 0.017, 12.367], [-4.357, -3.411, 12.246], [-4.857, -5.758, 13.764], [-5.486, 1.633, 12.748], [-5.461, -1.572, 12.719], [-8.691, -3.482, 13.333], [-2.331, -0.085, 13.295], [-9.165, -0.205, 13.698], [-5.729, 1.488, 14.849], [-8.696, 1.882, 15.005], [-7.943, -0.814, 15.262], [-11.637, 2.15, 14.841], [-10.783, -0.561, 15.171], [-9.995, -3.396, 15.201], [-13.628, -0.078, 15.08], [-12.743, -2.866, 15.125], [-9.268, 4.589, 15.127], [-4.789, 2.598, 17.465], [-7.617, 3.037, 17.416], [-6.846, 0.295, 17.462], [-10.392, 3.42, 17.399], [-9.674, 0.66, 17.46], [-9.004, -2.161, 17.485], [-12.506, 1.065, 17.458], [-11.814, -1.765, 17.466], [-14.612, -1.355, 17.461], [-5.834, 1.438, 19.851], [-8.643, 1.838, 19.851], [-7.941, -0.958, 19.851], [-11.452, 2.237, 19.851], [-10.75, -0.558, 19.851], [-10.048, -3.353, 19.851], [-13.559, -0.159, 19.851], [-12.857, -2.954, 19.851], [-9.345, 4.632, 19.851], [-4.78, 2.636, 22.181], [-7.59, 3.035, 22.181], [-6.887, 0.24, 22.181], [-10.399, 3.434, 22.181], [-9.696, 0.64, 22.181], [-8.994, -2.155, 22.181], [-12.506, 1.039, 22.181], [-11.804, -1.756, 22.181], [-14.613, -1.357, 22.181]]}, "structure_relaxed_by_DFT": {"cell_angstrom": [[-6.321, 3.593, 0.0], [-6.321, -7.187, 0.0], [0.0, 0.0, 27.681]], "elements": ["O", "O", "O", "O", "O", "O", "Zr", "Zr", "Zr", "Zr", "Zr", "Zr", "O", "O", "O", "O", "O", "O", "O", "O", "O", "O", "O", "O", "Zr", "Zr", "Zr", "Zr", "Zr", "Zr", "O", "O", "O", "O", "O", "O", "O", "O", "O", "O", "O", "O", "Zr", "Zr", "Zr", "Zr", "Zr", "Zr", "O", "O", "O", "O", "O", "O", "Ta", "Ta", "Ta", "Ta", "Ta", "Ta", "Ta", "Ta", "Ta", "Ta", "Ta", "Ta", "Ta", "Ta", "Ta", "Ta", "Ta", "Ta", "Ta", "Ta", "Ta", "Ta", "Ta", "Ta", "Ta", "Ta", "Ta", "Ta", "Ta", "Ta", "Ta", "Ta", "Ta", "Ta", "Ta", "Ta"], "positions_angstrom": [[-7.342, -1.609, 5.5], [-7.342, -5.202, 5.5], [-7.342, 1.985, 5.5], [-10.836, -3.549, 5.751], [-4.515, 0.044, 5.751], [-4.515, -3.549, 5.751], [-5.489, -5.314, 6.36], [-5.489, 1.873, 6.36], [-5.489, -1.721, 6.36], [-8.568, -3.668, 6.455], [-2.247, -0.074, 6.455], [-8.568, -0.074, 6.455], [-9.403, -1.803, 7.049], [-9.403, -5.397, 7.049], [-3.082, -1.803, 7.049], [-6.687, -3.484, 7.276], [-0.366, 0.109, 7.276], [-6.687, 0.109, 7.276], [-5.256, -5.293, 8.438], [-5.256, 1.894, 8.438], [-5.256, -1.7, 8.438], [-8.82, -3.594, 8.737], [-2.499, 0.0, 8.737], [-8.82, 0.0, 8.737], [-9.674, -1.797, 9.327], [-3.353, 1.797, 9.327], [-3.353, -1.797, 9.327], [-6.514, -3.594, 9.327], [-0.192, 0.0, 9.327], [-6.514, 0.0, 9.327], [-7.395, -1.857, 9.949], [-7.442, -5.372, 9.91], [-7.377, 1.888, 9.918], [-10.903, -3.65, 10.162], [-4.668, 0.079, 10.258], [-4.592, -3.465, 10.151], [-9.682, -1.803, 11.462], [-9.485, -5.353, 11.518], [-3.16, -1.761, 11.47], [-6.55, -3.698, 11.751], [-0.21, 0.224, 11.739], [-7.37, 0.034, 11.527], [-7.605, -1.793, 12.292], [-7.634, -5.287, 12.342], [-7.477, 1.952, 12.237], [-10.751, -3.684, 12.262], [-4.16, 0.01, 12.38], [-4.341, -3.376, 12.249], [-4.861, -5.826, 13.725], [-5.502, 1.586, 12.608], [-5.461, -1.574, 12.619], [-8.683, -3.485, 13.307], [-2.258, -0.061, 13.373], [-9.138, -0.331, 13.644], [-5.735, 1.412, 14.779], [-8.707, 1.81, 14.984], [-7.917, -0.878, 15.221], [-11.635, 2.092, 14.779], [-10.816, -0.639, 15.09], [-10.035, -3.5, 15.13], [-13.619, -0.126, 15.054], [-12.803, -2.966, 15.044], [-9.359, 4.554, 15.143], [-4.831, 2.557, 17.398], [-7.646, 3.002, 17.353], [-6.866, 0.246, 17.409], [-10.436, 3.368, 17.367], [-9.713, 0.602, 17.381], [-9.02, -2.203, 17.415], [-12.536, 1.003, 17.39], [-11.842, -1.81, 17.394], [-14.64, -1.386, 17.41], [-5.864, 1.398, 19.727], [-8.673, 1.798, 19.727], [-7.971, -0.997, 19.727], [-11.482, 2.197, 19.727], [-10.78, -0.598, 19.727], [-10.078, -3.393, 19.727], [-13.59, -0.199, 19.727], [-12.887, -2.994, 19.727], [-9.375, 4.592, 19.727], [-4.81, 2.596, 22.057], [-7.62, 2.995, 22.057], [-6.917, 0.2, 22.057], [-10.429, 3.395, 22.057], [-9.727, 0.6, 22.057], [-9.024, -2.195, 22.057], [-12.536, 0.999, 22.057], [-11.834, -1.796, 22.057], [-14.643, -1.397, 22.057]]}, "notes_on_the_results": {"warnings": ["The ceramic's highest atom, from which the height is taken, is one O that stands 0.58 Å higher than the top of the bare face. It needn't have risen alone."]}, "run_times": ["search of a film's placings with PET-MAD (90 atoms): 175 s on 16 vCPUs (AMD EPYC).", "r²SCAN+rVV10 relaxation of a slab, 5 runs (36 to 90 atoms): 50 to 601 s each on 16 vCPUs (AMD EPYC, Intel Xeon).", "r²SCAN+rVV10 levels of a slab (90 atoms): 53 s on 16 vCPUs (AMD EPYC)."]}